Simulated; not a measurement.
{"formula": "HgOsO4", "space_group": "C2/c", "property": "electric field gradients and quadrupole couplings", "method": {"name": "r²SCAN+rVV10", "program": "dft", "known_error": "These runs use's own PAW data, which differ from the ground state's."}, "notes": ["The gradients are for atoms at rest. Vzz is the tensor's principal value of largest size. A coupling is the size of eQVzz/h, for the isotope's tabulated quadrupole moment Q (Stone, IAEA, INDC(NDS)-0833, 2021). A site's number counts its element's sites in the structure's order.", "Spin–orbit coupling is left out, which can move the gradients at and beside Hg and Os. In our tests it moved some heavy elements' by next to nothing, and Bi's in Bi₂Se₃ by over half.", "We haven't compared a gradient at Hg and Os with measurement, so the known error doesn't cover it."], "caution": "Some of these results are doubtful; see the notes after them.", "structure": {"cell": {"a": 9.038, "b": 10.595, "c": 5.407, "beta": 120.97}, "sites": [["Hg", "4e", 0, 0.0092, 0.25], ["Os", "4e", 0, 0.6381, 0.25], ["O", "8f", 0.0985, 0.2665, 0.048], ["O", "8f", 0.1541, 0.4536, 0.7428]], "relaxed_in": "r²SCAN+rVV10", "starting_structure": "a calculated one from the Alexandria database"}, "values": {"sites": {"Hg": {"Vzz_1e21_V_per_m2": -37.2, "asymmetry": 0.14, "Vzz_axis": "along c (towards a neighbouring Hg)", "isotope": "201Hg", "quadrupole_coupling_size_MHz": 348, "highest_NQR_line_MHz": 175}, "Os": {"Vzz_1e21_V_per_m2": 5.54, "asymmetry": 0.76, "isotope": "189Os", "quadrupole_coupling_size_MHz": 115, "highest_NQR_line_MHz": 62.9}, "O1": {"Vzz_1e21_V_per_m2": 4.92, "asymmetry": 0.18, "isotope": "17O", "quadrupole_coupling_size_MHz": 3.04, "highest_NQR_line_MHz": 0.908}, "O2": {"Vzz_1e21_V_per_m2": 5.11, "asymmetry": 0.18, "isotope": "17O", "quadrupole_coupling_size_MHz": 3.16, "highest_NQR_line_MHz": 0.943}}}, "ground_state": {"method": "r²SCAN+rVV10", "program": "dft", "energy_above_hull_meV_per_atom": 97, "magnetic_order": "none"}, "notes_on_the_results": {"notes": ["At Os, O1 and O2, a coarser mesh of k-points may change the gradient by up to a quarter, or by 0.04 × 10²¹ V/m² where it is small."]}, "run_times": {"this_property": ["r²SCAN+rVV10 single point with electric field gradients (12 atoms, 840 k-points): 64 s on 4 vCPUs (Intel Xeon).", "r²SCAN+rVV10 single point with electric field gradients on a coarser k-mesh as a check (12 atoms, 441 k-points): 26 s on 4 vCPUs (Intel Xeon).", "Together these used 6.0 vCPU-minutes."]}}